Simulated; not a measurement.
{"formula": "Cs2TlSn2Br7", "space_group": "I4/mmm", "property": "Mössbauer parameters", "of": {"nucleus": "119Sn"}, "method": {"name": "r²SCAN+rVV10", "program": "dft", "known_error": "In our tests its isomer shifts missed 27 measured ones by 0.12 mm/s on average, and its splittings were typically a quarter off, and too large for tin(II)."}, "notes": ["The parameters are for atoms at rest. Velocities are for the γ ray of 23.87 keV. The splitting has the sign of eQVzz, for the excited level's tabulated quadrupole moment Q of −132 mb (Stone, IAEA, INDC(NDS)-0833, 2021).", "The isomer shift is against CaSnO₃ or SnO₂, from the density at the nucleus by a straight line that is fitted to the measured shifts of 27 sites. How well it ranks similar crystals hasn't been tested.", "Spin–orbit coupling is left out, which can move the gradients at and beside Tl and Sn. In our tests it moved some heavy elements' by next to nothing, and Bi's in Bi₂Se₃ by over half.", "The remaining notes are on the crystal's structure and ground state.", "Without spin–orbit coupling, the gap in r²SCAN+rVV10 of a halide of Tl or Pb is typically about 10% too narrow.", "With spin–orbit coupling a gap in r²SCAN+rVV10 is usually too narrow, so it needn't be nearer the real one than the gap without."], "values": {"sites": {"Sn": {"isomer_shift_mm_per_s": 4.06, "quadrupole_splitting_mm_per_s": 0.05, "Vzz_1e21_V_per_m2": -0.6, "asymmetry": 0, "Vzz_axis": "along c (towards a neighbouring Br)"}}}, "structure": {"cell": {"a": 5.726, "c": 28.973}, "sites": [["Cs", "4e", 0, 0, 0.1776], ["Tl", "2a", 0, 0, 0], ["Sn", "4e", 0, 0, 0.4005], ["Br", "2b", 0, 0, 0.5], ["Br", "4e", 0, 0, 0.2998], ["Br", "8g", 0, 0.5, 0.0908]], "relaxed_in": "r²SCAN+rVV10", "starting_structure": "a calculated one from the Alexandria database"}, "ground_state": {"method": "r²SCAN+rVV10", "program": "dft", "energy_above_hull_meV_per_atom": 60, "magnetic_order": "none"}, "notes_on_the_results": {"notes": ["By Löwdin's projections, Sn's valence shell holds 1.90 s and 1.56 p electrons, of which the p orbital along the axis of Vzz holds 0.52 electrons, and the two across it 0.52 each on average. These counts move charge from anions to cations, so they compare only between sites with like neighbours, and to about 0.03 electron. In our tests an imbalance of under 0.2 electron followed the gradient poorly. In a few test crystals an s electron was worth about +3.6 mm/s of shift, and a p electron −0.4."]}, "run_times": {"this_property": ["r²SCAN+rVV10 single point with electric field gradients (12 atoms, 100 k-points): 49 s on 4 vCPUs (Intel Xeon).", "r²SCAN+rVV10 single point (12 atoms, 100 k-points): 52 s on 4 vCPUs (Intel Xeon).", "Together these used 6.7 vCPU-minutes."]}}